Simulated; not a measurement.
{"formula": "CsPrS2", "space_group": "R-3m", "property": "point defect", "of": {"defect": "P on S's site"}, "method": {"name": "HSE06 supercell at one k-point, with the atoms held where r²SCAN+rVV10 left them after a search in PBEsol, and corrected for its size", "program": "VASP 6.6.1, with our DFT code for the band gap and the permittivities, and pydefect 0.10.1 for the correction"}, "notes": ["Charges from +3 to −1 were calculated, in a supercell of 48 atoms whose images lie 12.0 Å apart. There, at one mean-value k-point, away from Γ, VASP relaxed 20 defect structures with PBEsol, and then, with r²SCAN+rVV10, the best at each charge that the defect held. A relaxation stops, often at its first step in the second functional, once it is predicted to gain under 4 meV more in the first or 8 meV in the second, and that gain is counted. One that runs out of steps may have up to 50 meV left. The size correction (after Kumagai and Oba) uses a static permittivity of 8.7 to 14.5 by axis.", "The remaining notes are on the crystal's structure and ground state.", "Pr is calculated as trivalent, with its 4f electrons held in the core, so their moment and levels are left out. Its PAW file is pslibrary's, regenerated with an added f projector that was set by agreement with VASP.", "The gap in r²SCAN+rVV10 is usually too narrow, but the 4f levels that are left out, above all Pr's and Tb's, can really lie inside a wide gap, and make the real one narrower still."], "caution": "Some of these results are doubtful; see the notes after them.", "structure": {"cell": {"a": 4.242, "c": 24.194}, "sites": [["Cs", "3a", 0, 0, 0], ["Pr", "3b", 0, 0, 0.5], ["S", "6c", 0, 0, 0.23]], "relaxed_in": "r²SCAN+rVV10", "starting_structure": "a calculated one from the Materials Project"}, "values": {"host_band_gap_eV": 3.01, "stable_charges": [3, 0, -1], "further_charges_may_be_stable": true, "transition_levels": [{"charges": "+3/0", "above_valence_band_eV": 1.09, "below_conduction_band_eV": 1.92}, {"charges": "0/-1", "above_valence_band_eV": 1.36, "below_conduction_band_eV": 1.65}]}, "ground_state": {"method": "r²SCAN+rVV10", "program": "our DFT code", "energy_above_hull_meV_per_atom": 0, "magnetic_order_without_4f_moments": "none"}, "notes_on_the_results": {"notes": ["VASP then ran HSE06 on five of the defect's structures and on the perfect cell, with the atoms held. Those are the states that were stable in r²SCAN or might become so, and the hybrid hasn't tested any other charge. The valence-band top is the perfect cell's highest level, moved by r²SCAN's step from its k-point to the true top, and the gap of 3.0 eV is HSE06's by our DFT code. The 4f electrons of Pr are held in the core, so any band edge, level or trapping that they would bring is left out.", "As the Fermi level rises through the gap, the defect's charge goes from +3 to 0, then −1. (+3/0) lies 1.09 eV above the valence-band top and 1.92 eV below the conduction-band bottom. It takes more than one electron at once (negative U), and there the charge +2 lies 0.10 eV higher and +1 lies 0.30 eV higher. (0/−1) lies 1.36 eV above the valence-band top and 1.65 eV below the conduction-band bottom.", "Counting from the valence-band top, the study from r²SCAN+rVV10's energies, in the same gap, has (+3/0) at 0.87 eV; (0/−1) at 1.40 eV.", "At a charge of −1, it has 3 Pr at 2.84 Å and 3 Cs at 3.49 Å, where S had 3 Pr at 2.89 Å and 3 Cs at 3.50 Å. At a charge of 0, with one unpaired electron and 70% of the atoms' spin on one P, it has 3 Pr at 2.94 to 2.97 Å and 3 Cs at 3.53 Å, where S had 3 Pr at 2.89 Å and 3 Cs at 3.50 Å. At a charge of +3, it has 2 S at 2.16 Å and 3 Pr at 2.72 to 3.04 Å, where S had 3 Pr at 2.89 Å and 3 Cs at 3.50 Å (of which 3 Cs are now 4.73 to 5.17 Å away), and lies 1.7 Å off the site, and one Pr atom has moved 0.8 Å away from the defect's site.", "No charge more positive than +3 was calculated, though it may reach one, so a level may be missing. Only the nearest neighbours are listed, so longer bonds may be left out.", "HSE06 often makes so wide a gap too narrow, by a few tenths of an eV or, in the widest, by over 2 eV, so levels may lie further from one edge or both than is given, and one just inside the true gap may be missed.", "Another form of this crystal is 3 meV per atom lower, so this one may be unstable to a distortion that this supercell can't hold."], "on_the_method": {"known_error": "Only two deep acceptors' levels were checked, which were 0.06 and 0.13 eV deeper than measured."}}, "run_times": {"this_property": ["Our DFT code, r²SCAN single point, 2 runs (4 atoms): 6 s (81 k-points) and 9 s (392 k-points) on 4 vCPUs (Intel Xeon).", "Our DFT code, r²SCAN single point with band energies, 3 runs (4 atoms): from 6 s (81 k-points, bands at 50 k-points) to 6 s (196 k-points, bands at 4 k-points) on 4 vCPUs (Intel Xeon), summing to 18 s.", "Our DFT code, HSE06 single point with band energies (4 atoms, 81 k-points, bands at 1 k-point): 16 s on 16 vCPUs (Intel Xeon).", "Our DFT code, r²SCAN DFPT Γ-point phonons, permittivity and Born charges with their ground state (4 atoms, 196 k-points, 256-point k-mesh for the field's response in a reduced basis, 672-point k-mesh for the sum of the electric susceptibility): 1.8 min on 16 vCPUs (Intel Xeon).", "pydefect, finite-size charge corrections, 26 runs: 1 to 4 s each on 4 vCPUs, summing to 59 s.", "Its runs, timed or not, include those on the perfect crystal, and the semilocal search for the defect's structures."]}}